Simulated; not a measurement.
{"property": "formation energy and charge levels of a defect in a 2D semiconductor or insulator", "host": "monolayer MoSe₂ (2H)", "formula": "MoSe2", "defect": "Co on a site of Mo beside O on a site of Se", "symbol": "Co_Mo–O_Se", "series": ["Atoms on a site of Mo, beside O on a site of Se, in monolayer MoSe₂, with what is put in changing", "Monolayers with Co on the site of a cation beside O on the site of an anion, with the host changing"], "method": "Plane-wave PAW DFT in our DFT code, on a free-standing monolayer that repeats only in its plane, with no symmetry and no vibrations. r²SCAN+rVV10 made 96 rough relaxations in a cell of 48 sites at one k-point, from different sites, remade bonds, random moves and net spins, and from the lowest neutral shapes among 120 relaxations in a learned potential. The search had no starts from the learned potential PET-MAD. In 3,051 other cases its starts gave a neutral form over 0.1 eV (4% of a typical gap) below the other first starts' in 1.0%, and such a form of another defect in 2.4%. That test covered only neutral states. r²SCAN+rVV10 relaxed the lowest few at each charge in the main cell of 108 sites at Γ, and HSE06, which has no dispersion here, relaxed the lowest few of those, and each charge's shape at the next. r²SCAN+rVV10 also tried HSE06's lowest. rev-vdW-DF2 relaxed only r²SCAN+rVV10's lowest, or failing that HSE06's. Each of these three functionals has its own lattice, which is held. Forces were brought under 0.025 eV/Å. The charges from −2 to +2 were tried. The screened hybrid is a single point on HSE06's structure. It is r²SCAN with a share of exact exchange that follows the sheet's calculated screening, from 6% at short range to 100% at long range. Spin–orbit coupling is only in the values that name it, which are single points with any moment along the normal. Each listed charge's lowest state in the main cell was tested by our DFT code's search for lower electronic states. A charged cell is corrected to a lone defect by our own form of the dielectric-slab correction (after Komsa and others, Phys. Rev. X 4, 031044), with r²SCAN+rVV10's static polarisabilities and the far atoms' potentials.", "lab_check_and_known_error": "This kind missed its lab check for levels, sites and ionisation energies, and passed it for the type of doping. The levels were measured by tunnelling in Mo and W dichalcogenides on substrates, while these sheets are free, and are themselves uncertain by 0.1 to 0.35 eV. With spin–orbit shifts added, HSE06's one-electron levels missed 21 measured depths by 0.30 eV on average (14% of the gap, against a mark of 10%), mostly by being shallower, and ordered 87% of clearly different pairs rightly. Its charge transition levels missed 12 by 0.29 eV (15%), the screened hybrid's by 0.27 (14%), and both ordered only 55% rightly. HSE06 had the measured type of doping in 24 of 26 cases, and the site, shape or spin in 10 of 14, some of them measured on thicker crystals, and two hosts' ionisation energies missed by 3% on average. Before doubtful measurements were set aside those were 25 of 29, 10 of 15 and, for three hosts, 6%. No formation energy was checked against a measurement. In r²SCAN+rVV10, and mostly in Mo and W dichalcogenides, a cell about twice as large moved formation energies and levels by 0.02 eV on average (under 1% of the mean energy or gap), though a shallow carrier's can move by 0.2. In that functional VASP repeated 49 formation energies to 0.02 eV on average (0.7% of their mean size), and 99 levels to under 0.01 eV (0.3% of the gap). In 59 cases from across this kind, a search with three times the starts found an HSE06 state that was over 0.1 eV lower (4% of a typical gap) at 10 of 195 charges, by up to 0.85 eV, though at none in a Mo or W dichalcogenide.", "definitions": "A defect counts as named while its guests stay near their sites and no other atom leaves its own by most of a bond. Other defects of the same atoms, such as swaps, weren't searched in full. Charge transition levels are thermodynamic, between the lowest shapes and spins found at each charge, and include the weakly screened energy of charging a sheet in vacuum. Of the band gaps, only the screened hybrid's and G₀W₀'s have that energy too, so a level just beyond another method's edge (a negative depth) can be inside a free sheet's gap. The screened hybrid's depths can be a few tenths of an eV too large, as its gap is mostly wider than G₀W₀'s and lacks spin–orbit coupling. A substrate or a dielectric would narrow the gap, and make donors and acceptors shallower. A carrier spreads over the cell if its mean weight on the outer half of the atoms is over 60% of that on all. A charge that is only such a carrier isn't counted, and a method that doesn't hold a charge has no value for its levels. A defect that is positive at mid-gap acts as a donor, and one that is negative as an acceptor, while a neutral one may still be a deep trap. There two charges are given where a level lies within 0.1 eV, and a neutral defect's spread carrier counts as given up. The screening length is 2π times the in-plane polarisability. One-electron levels are Kohn–Sham eigenvalues above that method's valence band, aligned by the far atoms with no charge correction. They're among the ten bands on either side of the last filled one, less those that spread over the cell. Without spin or spin–orbit coupling each holds two electrons. HSE06's solid reservoirs have r²SCAN+rVV10's cells, which are scaled to its own minimum unless they hold layers, chains or molecules. In a limit that is rich in one of the host's elements, the monolayer sets the other's, and no further compound is considered. A method in which the monolayer is unstable against its elements has no such limits. Heights count from the bent sheet, and nearest atoms are in Å from the defect's middle, with z along the normal. Moments are Hirshfeld's. A small v is a vacancy.", "notes": ["The functionals differ over magnetic metals, and HSE06 suits them least, so formation energies from metallic Co are less sure, though the levels don't rest on that. In HSE06, r²SCAN+rVV10 and rev-vdW-DF2 that metal has 2.0, 1.7 and 1.6 μB, and a cohesion of 3.2, 4.9 and 5.2 eV an atom.", "Co_Mo–O_Se(+1) is counted, in r²SCAN+rVV10 and the runs that start from it, with a net spin of 0 μB and another shape. There: One Co lies 0.30 Å along the normal and 0.29 Å sideways from a site of Mo, with 5 Se at 2.31 (×2) and 2.41 (×3) Å and 4 Mo at 3.08 (×2) and 3.29 (×2) Å. One O lies 0.50 Å inwards and 0.39 Å sideways from a site of Se, with 2 Mo at 1.96 Å. The two sites are 2.52 Å apart. The Co and the O are 3.00 Å apart.", "Co_Mo–O_Se(+1) has opposed moments in HSE06, which favours them, so it may be a broken-symmetry stand-in for the true spin state. Its largest moment is 2.1 μB there, and 0.0 in r²SCAN+rVV10.", "Co_Mo–O_Se(0) is counted, in r²SCAN+rVV10 and the runs that start from it, with a net spin of 1 μB and another shape. There: One Co lies 0.29 Å along the normal and 0.41 Å sideways from a site of Mo, with 5 Se at 2.29, 2.33, 2.36, 2.41 and 2.45 Å and 3 Mo at 2.97, 3.04 and 3.20 Å. One O lies 0.52 Å inwards and 0.36 Å sideways from a site of Se, with 2 Mo at 1.93 and 1.98 Å. The two sites are 2.52 Å apart. The Co and the O are 3.05 Å apart.", "Co_Mo–O_Se(0) has opposed moments in HSE06, which favours them, so it may be a broken-symmetry stand-in for the true spin state. Its largest moment is 2.4 μB there, and 0.4 in r²SCAN+rVV10.", "Co_Mo–O_Se(-1) is counted, in r²SCAN+rVV10 and the runs that start from it, with a net spin of 2 μB and another shape. There: One Co lies 0.29 Å along the normal and 0.45 Å sideways from a site of Mo, with 5 Se at 2.31 (×2), 2.37 (×2) and 2.47 Å and 2 Mo at 2.96 Å. One O lies 0.53 Å inwards and 0.33 Å sideways from a site of Se, with 2 Mo at 1.96 Å. The two sites are 2.52 Å apart. The Co and the O are 3.06 Å apart.", "Co_Mo–O_Se(-1) has opposed moments in HSE06, which favours them, so it may be a broken-symmetry stand-in for the true spin state. Its largest moment is 2.5 μB there, and 0.7 in r²SCAN+rVV10.", "In HSE06 the level to the charge +2 lies well inside the valence band, and isn't listed."], "host_values": {"lattice_constants_Å": {"HSE06": [3.281], "r²SCAN+rVV10": [3.304], "rev-vdW-DF2": [3.304]}, "bonds_in_HSE06_Å": {"Mo–Se": [2.51]}, "band_gap_eV": {"HSE06": 1.98, "screened hybrid": 2.44, "r²SCAN+rVV10": 1.57, "rev-vdW-DF2": 1.49, "r²SCAN+rVV10 with spin–orbit coupling": 1.46, "G₀W₀ from r²SCAN, on HSE06's structure": 2.18}, "valence_band_from_the_vacuum_eV": {"HSE06": -5.72, "screened hybrid": -5.99, "r²SCAN+rVV10": -5.58, "rev-vdW-DF2": -5.53, "r²SCAN+rVV10 with spin–orbit coupling": -5.48}, "static_screening_length_in_r²SCAN+rVV10_Å": 49.5, "carriers_trapped_by_the_perfect_sheet": {"about": "In the same cells and methods, the sheet with no defect was searched for a pair of holes or of electrons that traps itself, from joined atoms and broken bonds, and in HSE06 for a single carrier, from a few distortions. A positive depth means that they are lower trapped than in the band, and a negative one that the state is metastable. No barrier to trapping was calculated, and none of this was checked against a measurement.", "states": [{"carriers": "an electron", "structure_in_HSE06": "No bond is made or broken. The largest moment is 0.53 μB, on Mo.", "transition": "(0/-1)", "below_the_conduction_band_eV": {"HSE06": -0.29, "screened hybrid": -0.07}}]}, "formation_energy_eV_per_formula_unit": {"HSE06": -2.31, "r²SCAN+rVV10": -2.05, "rev-vdW-DF2": -1.85}}, "formation_energy_when_neutral_eV": {"caution": "Some of these results are doubtful; see the notes after them.", "from hcp Co, O₂ gas, bcc Mo and solid Se (P3_121)": {"HSE06": 2.39, "r²SCAN+rVV10": 1.85, "rev-vdW-DF2": 1.47}, "on the two limits": "They are lower bounds, since a guest's own compounds with the host's elements may form first, which can raise them by several eV.", "Mo-rich, with Co from hcp Co and O from O₂ gas": {"HSE06": 1.24, "r²SCAN+rVV10": 0.83, "rev-vdW-DF2": 0.55}, "Se-rich, with Co from hcp Co and O from O₂ gas": {"HSE06": 0.08, "r²SCAN+rVV10": -0.19, "rev-vdW-DF2": -0.37}, "notes_on_the_results": {"caution": ["At the charge 0, r²SCAN+rVV10 has another shape or spin than HSE06, and rev-vdW-DF2 starts from that."]}}, "energy_to_part_it_into_its_two_neutral_defects_eV": {"HSE06": 0.23, "r²SCAN+rVV10": 0.04, "rev-vdW-DF2": 0.08}, "charge_with_the_Fermi_level_at_mid_gap": {"HSE06": "0", "screened hybrid": "0", "r²SCAN+rVV10": "0", "rev-vdW-DF2": "0"}, "charges_stable_within_the_gap": {"HSE06": [1, 0, -1], "screened hybrid": [1, 0, -1, -2]}, "charge_transition_levels": [{"transition": "(+1/0)", "from_the_vacuum_eV": {"HSE06": -5.46, "screened hybrid": -5.4, "r²SCAN+rVV10": -5.38, "rev-vdW-DF2": -5.29, "r²SCAN+rVV10 with spin–orbit coupling": -5.37}, "above_the_valence_band_eV": {"HSE06": 0.26, "screened hybrid": 0.59, "r²SCAN+rVV10": 0.2, "rev-vdW-DF2": 0.24, "r²SCAN+rVV10 with spin–orbit coupling": 0.11}, "below_the_conduction_band_eV": {"HSE06": 1.72, "screened hybrid": 1.85, "r²SCAN+rVV10": 1.37, "rev-vdW-DF2": 1.25, "r²SCAN+rVV10 with spin–orbit coupling": 1.35}, "notes_on_the_results": {"caution": ["At the charge +1, r²SCAN+rVV10 has another shape or spin than HSE06, and rev-vdW-DF2 starts from that. At the charge 0, r²SCAN+rVV10 has another shape or spin than HSE06, and rev-vdW-DF2 starts from that."]}}, {"transition": "(0/-1)", "from_the_vacuum_eV": {"HSE06": -4.58, "screened hybrid": -4.53, "r²SCAN+rVV10": -4.47, "rev-vdW-DF2": -4.39, "r²SCAN+rVV10 with spin–orbit coupling": -4.46}, "above_the_valence_band_eV": {"HSE06": 1.15, "screened hybrid": 1.46, "r²SCAN+rVV10": 1.11, "rev-vdW-DF2": 1.14, "r²SCAN+rVV10 with spin–orbit coupling": 1.02}, "below_the_conduction_band_eV": {"HSE06": 0.83, "screened hybrid": 0.98, "r²SCAN+rVV10": 0.46, "rev-vdW-DF2": 0.35, "r²SCAN+rVV10 with spin–orbit coupling": 0.44}, "notes_on_the_results": {"caution": ["At the charge 0, r²SCAN+rVV10 has another shape or spin than HSE06, and rev-vdW-DF2 starts from that. At the charge -1, r²SCAN+rVV10 has another shape or spin than HSE06, and rev-vdW-DF2 starts from that."]}}, {"transition": "(-1/-2)", "caution": "Some of these results are doubtful; see the notes after them.", "from_the_vacuum_eV": {"HSE06": -3.73, "screened hybrid": -3.71, "r²SCAN+rVV10": -3.63, "rev-vdW-DF2": -3.27, "r²SCAN+rVV10 with spin–orbit coupling": -3.63}, "above_the_valence_band_eV": {"HSE06": 1.99, "screened hybrid": 2.28, "r²SCAN+rVV10": 1.95, "rev-vdW-DF2": 2.26, "r²SCAN+rVV10 with spin–orbit coupling": 1.85}, "below_the_conduction_band_eV": {"HSE06": -0.01, "screened hybrid": 0.16, "r²SCAN+rVV10": -0.38, "rev-vdW-DF2": -0.77, "r²SCAN+rVV10 with spin–orbit coupling": -0.39}, "notes_on_the_results": {"caution": ["At the charge -1, r²SCAN+rVV10 has another shape or spin than HSE06, and rev-vdW-DF2 starts from that."]}}], "agreement_of_the_methods": "HSE06, r²SCAN+rVV10 and rev-vdW-DF2 agree on the sign of the formation energy from the elements, and span 0.92 eV, or 38% of the largest. HSE06, screened hybrid, r²SCAN+rVV10 and rev-vdW-DF2 agree on its charge at mid-gap. From the vacuum, the 4 functionals' (+1/0) levels span 0.17 eV, or 9% of HSE06's gap. From the vacuum, the 4 functionals' (0/-1) levels span 0.19 eV, or 10% of HSE06's gap. From the vacuum, the 4 functionals' (-1/-2) levels span 0.46 eV, or 23% of HSE06's gap.", "states": [{"charge": 1, "method": "HSE06", "net_spin_μB": 2, "structure": "One Co lies 0.07 Å along the normal and 0.19 Å sideways from a site of Mo, with 1 O at 2.12 Å, 5 Se at 2.46 (×2), 2.48, 2.52 and 2.60 Å and 4 Mo at 3.08 (×2) and 3.26 (×2) Å. One O lies 0.71 Å inwards and 0.17 Å sideways from a site of Se, with 2 Mo at 1.96 and 2.00 Å and 1 Co at 2.12 Å. The two sites are 2.51 Å apart. The Co and the O are 2.13 Å apart.", "largest_moments_μB": ["Co 2.09", "Mo 0.44", "Mo 0.40", "Mo -0.34", "Mo -0.25", "Se 0.16", "Mo -0.13"], "Bader_charges_e": ["Co +0.75", "O -1.09"], "one_electron_levels_in_the_gap_eV": {"HSE06": ["0.91: up, empty, 79% on Se, 12% on Co, 8% on Mo", "1.02: up, empty, 61% on Mo, 31% on Se, 5% on Co", "1.11: up, empty, 62% on Mo, 32% on Se", "1.04: down, empty, 54% on Mo, 30% on Se, 12% on Co", "1.12: down, empty, 66% on Mo, 26% on Se, 7% on Co"], "r²SCAN+rVV10 with spin–orbit coupling": ["0.55 (×2): empty", "0.68 (×2): empty", "0.97 (×2): empty", "1.37 (×2): empty", "1.45 (×2): empty"]}, "charge_correction_eV": 0.69, "nearest_atoms": ["Co 0.00 -0.94 -0.14", "O 0.00 0.94 0.86", "Mo 1.48 1.75 -0.14", "Mo -1.54 1.74 -0.14", "Se -1.51 -2.01 1.51", "Se 1.54 -2.02 1.53", "Se -1.57 -2.09 -1.65", "Se 1.58 -2.10 -1.64", "Se -0.01 0.92 -1.96", "Se 3.13 0.77 1.57", "Se -3.16 0.78 1.58", "Se 1.59 3.58 1.58", "Se -1.61 3.58 1.58", "Mo -3.26 -1.11 -0.06", "Mo 3.26 -1.15 -0.04", "Mo -1.65 -4.02 -0.02", "Mo 1.64 -4.04 -0.02", "Mo -0.01 4.58 -0.07"], "next_states_found": [{"higher_by_eV": {"HSE06": 0.05}, "net_spin_μB": 0, "structure": "One Co lies 0.08 Å along the normal and 0.25 Å sideways from a site of Mo, with 1 O at 2.11 Å, 5 Se at 2.49 (×2), 2.52 (×2) and 2.54 Å and 4 Mo at 3.04 (×2) and 3.27 (×2) Å. One O lies 0.69 Å inwards and 0.19 Å sideways from a site of Se, with 2 Mo at 1.98 Å and 1 Co at 2.11 Å. The two sites are 2.52 Å apart. The Co and the O are 2.11 Å apart. Its moments are opposed (a broken-symmetry state), so this isn't a true gap between multiplets."}, {"higher_by_eV": {"HSE06": 0.23}, "net_spin_μB": 0, "structure": "One Co lies 0.31 Å along the normal and 0.31 Å sideways from a site of Mo, with 5 Se at 2.29 (×2) and 2.41 (×3) Å and 4 Mo at 3.04 (×2) and 3.26 (×2) Å. One O lies 0.51 Å inwards and 0.40 Å sideways from a site of Se, with 2 Mo at 1.94 Å. The two sites are 2.51 Å apart. The Co and the O are 3.00 Å apart."}]}, {"charge": 0, "method": "HSE06", "net_spin_μB": 3, "structure": "One Co lies 0.09 Å along the normal and 0.22 Å sideways from a site of Mo, with 1 O at 2.12 Å, 5 Se at 2.54 (×2) and 2.58 (×3) Å and 4 Mo at 3.04, 3.09, 3.25 and 3.29 Å. One O lies 0.71 Å inwards and 0.18 Å sideways from a site of Se, with 2 Mo at 1.97 and 2.00 Å and 1 Co at 2.12 Å. The two sites are 2.51 Å apart. The Co and the O are 2.12 Å apart.", "largest_moments_μB": ["Co 2.40", "Mo 0.38", "Mo -0.33", "Mo 0.32", "Mo -0.27", "Mo -0.22", "Se 0.14"], "Bader_charges_e": ["Co +0.86", "O -1.10"], "one_electron_levels_in_the_gap_eV": {"HSE06": ["0.17: up, filled, 56% on Mo, 40% on Se", "0.30: up, filled, 82% on Se, 9% on Co, 9% on Mo", "1.15: up, empty, 58% on Mo, 35% on Se, 5% on Co", "1.31: up, empty, 66% on Mo, 26% on Se", "1.30: down, empty, 56% on Mo, 32% on Se, 11% on Co", "1.36: down, empty, 54% on Mo, 30% on Se, 14% on Co"], "r²SCAN+rVV10 with spin–orbit coupling": ["0.29: filled", "0.82: empty", "0.87: empty", "0.96: empty", "1.08: empty", "1.28: empty"]}, "nearest_atoms": ["Co 0.01 -0.93 -0.16", "O -0.01 0.93 0.86", "Mo 1.48 1.74 -0.14", "Mo -1.55 1.73 -0.14", "Se -1.57 -2.03 1.55", "Se 1.58 -2.04 1.57", "Se 1.63 -2.12 -1.69", "Se -1.64 -2.10 -1.69", "Se -0.02 0.91 -1.97", "Se 3.11 0.76 1.56", "Se -3.16 0.77 1.57", "Se 1.58 3.57 1.58", "Se -1.62 3.56 1.57", "Mo 3.25 -1.19 -0.04", "Mo -3.27 -1.15 -0.06", "Mo -1.65 -4.01 -0.03", "Mo 1.62 -4.03 -0.02", "Mo -0.02 4.56 -0.08"], "next_states_found": [{"higher_by_eV": {"HSE06": 0.09}, "net_spin_μB": 3, "structure": "One Co lies 0.07 Å along the normal and 0.13 Å sideways from a site of Mo, with 1 O at 2.16 Å, 5 Se at 2.44 (×2), 2.46, 2.48 and 2.65 Å and 3 Mo at 3.09, 3.19 and 3.22 Å. One O lies 0.73 Å inwards and 0.13 Å sideways from a site of Se, with 2 Mo at 1.98 Å and 1 Co at 2.16 Å. The two sites are 2.51 Å apart. The Co and the O are 2.15 Å apart. Its moments are opposed (a broken-symmetry state), so this isn't a true gap between multiplets."}, {"higher_by_eV": {"HSE06": 0.12}, "net_spin_μB": 1, "structure": "One Co lies 0.06 Å along the normal and 0.13 Å sideways from a site of Mo, with 1 O at 2.17 Å, 5 Se at 2.45 (×3), 2.48 and 2.66 Å and 3 Mo at 3.10, 3.19 and 3.23 Å. One O lies 0.72 Å inwards and 0.15 Å sideways from a site of Se, with 2 Mo at 1.99 Å and 1 Co at 2.17 Å. The two sites are 2.52 Å apart. The Co and the O are 2.17 Å apart. Its moments are opposed (a broken-symmetry state), so this isn't a true gap between multiplets."}]}, {"charge": -1, "method": "HSE06", "net_spin_μB": 4, "structure": "One Co lies 0.09 Å along the normal and 0.16 Å sideways from a site of Mo, with 1 O at 2.15 Å, 5 Se at 2.51, 2.54, 2.56, 2.58 and 2.60 Å and 4 Mo at 3.07, 3.17, 3.23 and 3.34 Å. One O lies 0.73 Å inwards and 0.15 Å sideways from a site of Se, with 2 Mo at 1.95 and 2.01 Å and 1 Co at 2.15 Å. The two sites are 2.52 Å apart. The Co and the O are 2.15 Å apart.", "largest_moments_μB": ["Co 2.49", "Mo 0.53", "Mo -0.34", "Mo 0.28", "Mo 0.25", "Se 0.18", "Se 0.17"], "Bader_charges_e": ["Co +0.89", "O -1.10"], "one_electron_levels_in_the_gap_eV": {"HSE06": ["0.37: up, filled, 50% on Mo, 45% on Se, 5% on Co", "0.41: up, filled, 79% on Se, 12% on Mo, 9% on Co", "0.50: up, filled, 59% on Mo, 35% on Se", "1.38: up, empty, 63% on Mo, 28% on Se", "0.27: down, filled, 62% on Mo, 26% on Se, 10% on Co", "1.48: down, empty, 58% on Mo, 29% on Se, 12% on Co", "1.66: down, empty, 54% on Mo, 34% on Se, 11% on Co"], "r²SCAN+rVV10 with spin–orbit coupling": ["0.11: filled", "0.18: filled", "0.43: filled", "0.64: filled", "1.12: empty", "1.19: empty", "1.24: empty"]}, "charge_correction_eV": 0.75, "nearest_atoms": ["Co 0.03 -0.95 -0.16", "O -0.03 0.95 0.84", "Mo 1.46 1.77 -0.13", "Mo -1.57 1.79 -0.14", "Se -1.61 -1.97 1.56", "Se 1.58 -2.03 1.56", "Se 1.65 -2.10 -1.70", "Se -1.67 -2.05 -1.70", "Se -0.05 0.93 -1.97", "Se 3.10 0.80 1.56", "Se -3.19 0.80 1.57", "Se 1.57 3.61 1.58", "Se -1.64 3.62 1.59", "Mo 3.26 -1.14 -0.05", "Mo -3.31 -1.10 -0.05", "Mo -1.65 -3.96 -0.03", "Mo 1.63 -3.98 -0.03", "Mo -0.03 4.61 -0.07"], "next_states_found": [{"higher_by_eV": {"HSE06": 0.12}, "net_spin_μB": 4, "structure": "One Co lies 0.08 Å along the normal from a site of Mo, with 1 O at 2.21 Å, 5 Se at 2.42 (×2), 2.44 (×2) and 2.67 Å and 6 Mo at 3.23 (×2), 3.30 (×2) and 3.34 (×2) Å. One O lies 0.74 Å inwards and 0.12 Å sideways from a site of Se, with 2 Mo at 1.99 Å and 1 Co at 2.21 Å. The two sites are 2.52 Å apart. The Co and the O are 2.21 Å apart."}, {"higher_by_eV": {"HSE06": 0.13}, "net_spin_μB": 2, "structure": "One Co lies 0.08 Å along the normal and 0.28 Å sideways from a site of Mo, with 1 O at 2.08 Å, 5 Se at 2.48 (×2), 2.50 (×2) and 2.57 Å and 4 Mo at 2.99, 3.08, 3.21 and 3.36 Å. One O lies 0.71 Å inwards and 0.19 Å sideways from a site of Se, with 2 Mo at 1.99 Å and 1 Co at 2.08 Å. The two sites are 2.52 Å apart. The Co and the O are 2.08 Å apart. Its moments are opposed (a broken-symmetry state), so this isn't a true gap between multiplets."}]}, {"charge": -2, "method": "HSE06", "net_spin_μB": 5, "structure": "One Co lies 0.09 Å along the normal and 0.13 Å sideways from a site of Mo, with 1 O at 2.14 Å, 5 Se at 2.52 (×2), 2.56 (×2) and 2.61 Å and 4 Mo at 3.14 (×2) and 3.31 (×2) Å. One O lies 0.74 Å inwards and 0.13 Å sideways from a site of Se, with 2 Mo at 1.99 Å and 1 Co at 2.14 Å. The two sites are 2.52 Å apart. The Co and the O are 2.14 Å apart.", "largest_moments_μB": ["Co 2.57", "Mo 0.48", "Mo 0.48", "Se 0.16", "Se 0.16", "Mo 0.16", "Mo 0.16"], "Bader_charges_e": ["Co +0.93", "O -1.11"], "one_electron_levels_in_the_gap_eV": {"HSE06": ["0.11: up, filled, 50% on Se, 36% on Mo, 7% on Co, 7% on O", "0.57 (×2): up, filled, 62% on Se, 30% on Mo, 7% on Co", "0.62: up, filled, 52% on Mo, 41% on Se, 5% on Co", "0.75: up, filled, 65% on Mo, 25% on Se, 5% on Co, 5% on O", "0.48: down, filled, 62% on Mo, 27% on Se, 10% on Co", "1.73: down, empty, 66% on Mo, 25% on Se, 8% on Co", "1.89: down, empty, 51% on Mo, 37% on Se, 12% on Co"], "r²SCAN+rVV10 with spin–orbit coupling": ["0.03: filled", "0.07: filled", "0.24 (×2): filled", "0.55: filled", "0.70 (×2): filled", "0.73: filled", "1.34: empty"]}, "charge_correction_eV": 2.96, "nearest_atoms": ["Co 0.00 -0.95 -0.16", "O 0.00 0.95 0.83", "Mo -1.52 1.80 -0.13", "Mo 1.52 1.80 -0.13", "Se 1.60 -1.97 1.55", "Se -1.60 -1.97 1.55", "Se -1.67 -2.05 -1.70", "Se 1.67 -2.05 -1.70", "Se 0.00 0.93 -1.97", "Se 3.15 0.82 1.56", "Se -3.15 0.82 1.56", "Se -1.60 3.63 1.59", "Se 1.60 3.63 1.59", "Mo 3.31 -1.11 -0.05", "Mo -3.31 -1.11 -0.05", "Mo 1.64 -3.95 -0.03", "Mo -1.64 -3.95 -0.03", "Mo 0.00 4.63 -0.07"], "next_states_found": [{"higher_by_eV": {"HSE06": 0.11}, "net_spin_μB": 3, "structure": "One Co lies 0.09 Å along the normal and 0.20 Å sideways from a site of Mo, with 1 O at 2.09 Å, 5 Se at 2.54 (×2), 2.58 and 2.60 (×2) Å and 4 Mo at 3.10 (×2) and 3.30 (×2) Å. One O lies 0.74 Å inwards and 0.15 Å sideways from a site of Se, with 2 Mo at 2.00 Å and 1 Co at 2.09 Å. The two sites are 2.51 Å apart. The Co and the O are 2.10 Å apart. Its moments are opposed (a broken-symmetry state), so this isn't a true gap between multiplets."}, {"higher_by_eV": {"HSE06": 0.36}, "net_spin_μB": 3, "structure": "One Co lies 0.21 Å along the normal and 0.42 Å sideways from a site of Mo, with 5 Se at 2.35 (×4) and 2.72 Å and 2 Mo at 3.02 Å. One O lies 0.60 Å inwards and 0.33 Å sideways from a site of Se, with 2 Mo at 1.94 Å. The two sites are 2.51 Å apart. The Co and the O are 2.94 Å apart."}]}], "lowest_neutral_shapes_of_the_search": [{"method": "r²SCAN+rVV10, roughly, in the small cell", "above_the_lowest_eV": 0.0, "net_spin_μB": 1, "structure": "One Co lies 0.28 Å along the normal and 0.41 Å sideways from a site of Mo, with 5 Se at 2.30, 2.32, 2.37, 2.40 and 2.45 Å and 3 Mo at 2.97, 3.03 and 3.24 Å. One O lies 0.51 Å inwards and 0.38 Å sideways from a site of Se, with 2 Mo at 1.93 and 1.97 Å. The two sites are 2.53 Å apart. The Co and the O are 3.06 Å apart."}, {"method": "r²SCAN+rVV10, roughly, in the small cell", "above_the_lowest_eV": 0.16, "net_spin_μB": 3, "structure": "One Co lies 0.05 Å along the normal and 0.13 Å sideways from a site of Mo, with 1 O at 2.15 Å, 5 Se at 2.42 (×2), 2.44 (×2) and 2.64 Å and 3 Mo at 3.09, 3.20 and 3.22 Å. One O lies 0.72 Å inwards and 0.10 Å sideways from a site of Se, with 2 Mo at 1.98 and 2.03 Å and 1 Co at 2.15 Å. The two sites are 2.53 Å apart. The Co and the O are 2.16 Å apart."}, {"method": "r²SCAN+rVV10, roughly, in the small cell", "above_the_lowest_eV": 0.26, "net_spin_μB": 1, "structure": "One Co lies 0.11 Å along the normal and 0.37 Å sideways from a site of Mo, with 1 O at 1.95 Å, 5 Se at 2.34, 2.40, 2.42, 2.45 and 2.48 Å and 3 Mo at 2.91, 2.97 and 3.27 Å. One O lies 0.70 Å inwards and 0.09 Å sideways from a site of Se, with 1 Co at 1.95 Å and 2 Mo at 2.04 Å. Around a taken site of Mo, Se–Se has closed from 3.30 to 2.87 Å. The two sites are 2.53 Å apart. The Co and the O are 1.95 Å apart."}, {"method": "r²SCAN+rVV10, roughly, in the small cell", "above_the_lowest_eV": 2.06, "net_spin_μB": 1, "structure": "One Co lies 0.50 Å sideways from a site of Mo, with 1 O at 2.02 Å, 5 Se at 2.33 (×2), 2.35, 2.45 and 2.87 Å and 3 Mo at 2.94 (×2) and 3.26 Å. One O lies 0.31 Å from the sheet's middle plane, in a hollow, with 2 Mo at 1.93 and 2.17 Å and 1 Co at 2.02 Å. A site of Se is empty, and around it Mo–Mo is 3.39 Å, against 3.30 Å in the perfect sheet. The two sites are 2.53 Å apart. The Co and the O are 2.02 Å apart."}], "run_times": ["r²SCAN+rVV10 single point in our DFT code (48 atoms): 16 s on 4 vCPUs (AMD EPYC).", "r²SCAN+rVV10 rough relaxations of the search, up to eight in turn, in our DFT code, 22 runs (48 atoms): 92 to 2,000 s each on 4 vCPUs (AMD EPYC 9755).", "relaxations with a learned potential, and not DFT (48 atoms): 3 s on one shared H100.", "r²SCAN+rVV10 single point in our DFT code, 7 runs (108 atoms): 47 to 341 s each on 16 vCPUs (AMD EPYC, AMD EPYC 9755, Intel Xeon 6975P-C).", "r²SCAN+rVV10 relaxation in our DFT code, 22 runs (108 atoms): 160 to 929 s each on 16 vCPUs (AMD EPYC 9755, Intel Xeon 6975P-C).", "HSE06 single point in our DFT code (108 atoms): 20 s on one H200.", "HSE06 relaxation in our DFT code, 24 runs (108 atoms): 16 to 102 s each on one H100.", "HSE06 search for a lower electronic state in our DFT code, 9 runs (108 atoms): 94 to 202 s each on one H100.", "r²SCAN+rVV10 search for a lower electronic state in our DFT code, 8 runs (108 atoms): 604 to 2,665 s each on 16 vCPUs (AMD EPYC 9755, Intel Xeon 6975P-C, Intel Xeon Platinum 8488C).", "screened hybrid single point in our DFT code (108 atoms): 43 s on one H200.", "screened hybrid single point with a search for a lower electronic state in our DFT code, 5 runs (108 atoms): 154 to 196 s each on one H100.", "rev-vdW-DF2 single point in our DFT code (108 atoms): 37 s on 16 vCPUs (AMD EPYC).", "rev-vdW-DF2 relaxation with a search for a lower electronic state in our DFT code, 5 runs (108 atoms): 163 to 642 s each on 16 vCPUs (AMD EPYC 9755, Intel Xeon 6975P-C).", "r²SCAN+rVV10 spin–orbit single point in our DFT code (108 atoms): 20 s on one H200.", "r²SCAN+rVV10 spin–orbit single point with a search for a lower electronic state in our DFT code, 5 runs (108 atoms): 25 to 77 s each on one H100."]}